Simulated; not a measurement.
{"series": "Ni on As's site in different crystals", "what_changes": "the host, in order of its band gap", "about": "These values are gathered from the members' own records, and the series may have further members that aren't given here. A pair of members is compared in the methods that have both. The methods disagree on it if two put it in opposite orders, each by more than any stated margin, and it's otherwise too close to tell if one is within that margin. Signs are counted likewise. A percentage is null where the mean size is within the margin. Agreement between methods doesn't show that they're right.", "quantities": [{"quantity": "the donor level, at which it stops being positive, in eV below the conduction-band bottom", "methods_and_checks": ["Each member is one guest atom in a supercell at one k-point, corrected for the cell's size, and usually by a larger cell in r²SCAN, which in narrow gaps has four. With VASP its structures were searched for in PBEsol and relaxed in r²SCAN, with rVV10 where that is named. The hybrids HSE06 and DD-RSH-CAM, in our DFT code, start mainly from those and from each other's, and r²SCAN's levels are set against HSE06's band edges, so the three aren't independent. Spin–orbit coupling is left out. Where an element has several sites, members may be on different ones. A value that isn't settled is left out, and the members' own records have further doubts. On 104 measured levels r²SCAN was 14% of the gap off on average, which passed our mark. It missed on 3d metals on a site and in Ge. On 105 measured levels HSE06 was 13% of the gap off on average, which passed our mark. It missed on 3d metals on a site, on interstitials and in Ge. On 98 measured levels DD-RSH-CAM was 16% of the gap off on average, which passed our mark. It missed on 3d metals on a site, on interstitials, in Ge, on single acceptors, on interstitial hydrogen and on 3d metals. The tests of the method as it's run here weren't blind: the calculation, and our rules for which values count, were refined after results on those cases had been seen, though nothing was fitted to them. In earlier blind tests against measurement, all three passed our mark on hydrogen and missed it on single donors, and r²SCAN passed it on 3d metals and missed it on single acceptors. A level in the gap is never negative, so the tally of signs says nothing here."], "members": [{"member": "As2Te3 (C2/m)", "note": "None is counted, though there may be one, in DD-RSH-CAM.", "r²SCAN+rVV10": 0.45, "HSE06": 0.7}, {"member": "As2Se3 (C2/m)", "note": "It isn't settled in HSE06 and DD-RSH-CAM.", "r²SCAN+rVV10": 0.89}, {"member": "As2Se3 (P2_1/c)", "r²SCAN+rVV10": 1.77, "HSE06": 1.92, "DD-RSH-CAM": 1.89}], "agreement": {"margin": 0.05, "all methods": {"on_each_member's_sign": {"agree": 2, "disagree": 0}, "on_each_pair's_order": {"agree": 1, "disagree": 0}}, "HSE06 against r²SCAN+rVV10": {"on_each_member's_sign": {"agree": 2, "disagree": 0}, "on_each_pair's_order": {"agree": 1, "disagree": 0}, "mean_difference": 0.2, "mean_absolute_difference_as_percent_of_the_mean_size": 18.0, "mean_absolute_difference_in_changes_between_members_as_percent_of_their_mean_size": 7.6}}}, {"quantity": "the acceptor level, at which it turns negative, in eV above the valence-band top", "methods_and_checks": ["Each member is one guest atom in a supercell at one k-point, corrected for the cell's size, and usually by a larger cell in r²SCAN, which in narrow gaps has four. With VASP its structures were searched for in PBEsol and relaxed in r²SCAN, with rVV10 where that is named. The hybrids HSE06 and DD-RSH-CAM, in our DFT code, start mainly from those and from each other's, and r²SCAN's levels are set against HSE06's band edges, so the three aren't independent. Spin–orbit coupling is left out. Where an element has several sites, members may be on different ones. A value that isn't settled is left out, and the members' own records have further doubts. On 104 measured levels r²SCAN was 14% of the gap off on average, which passed our mark. It missed on 3d metals on a site and in Ge. On 105 measured levels HSE06 was 13% of the gap off on average, which passed our mark. It missed on 3d metals on a site, on interstitials and in Ge. On 98 measured levels DD-RSH-CAM was 16% of the gap off on average, which passed our mark. It missed on 3d metals on a site, on interstitials, in Ge, on single acceptors, on interstitial hydrogen and on 3d metals. The tests of the method as it's run here weren't blind: the calculation, and our rules for which values count, were refined after results on those cases had been seen, though nothing was fitted to them. In earlier blind tests against measurement, all three passed our mark on hydrogen and missed it on single donors, and r²SCAN passed it on 3d metals and missed it on single acceptors. A level in the gap is never negative, so the tally of signs says nothing here."], "members": [{"member": "As2Te3 (C2/m)", "note": "It isn't settled in DD-RSH-CAM.", "r²SCAN+rVV10": 0.42, "HSE06": 0.11}, {"member": "As2Se3 (C2/m)", "note": "It isn't settled in HSE06 and DD-RSH-CAM.", "r²SCAN+rVV10": 0.28}, {"member": "As2Se3 (P2_1/c)", "r²SCAN+rVV10": 0.73, "HSE06": 0.53, "DD-RSH-CAM": 0.51}], "agreement": {"margin": 0.05, "all methods": {"on_each_member's_sign": {"agree": 2, "disagree": 0}, "on_each_pair's_order": {"agree": 1, "disagree": 0}}, "HSE06 against r²SCAN+rVV10": {"on_each_member's_sign": {"agree": 2, "disagree": 0}, "on_each_pair's_order": {"agree": 1, "disagree": 0}, "mean_difference": -0.255, "mean_absolute_difference_as_percent_of_the_mean_size": 44.3, "mean_absolute_difference_in_changes_between_members_as_percent_of_their_mean_size": 35.5}}}, {"quantity": "formation energy from the elements at 0 K, with the Fermi level in mid-gap, in eV", "methods_and_checks": ["The guest comes from its element at 0 K, and any atom that it replaces returns to its own, so no compound limits their chemical potentials. The Fermi level is in the middle of HSE06's gap, and each method has its own lowest charge there. The elements have r²SCAN's structures and magnetic orders in each method, but for weak moments and moves worth under 0.05 eV, and any change that r²SCAN found in a larger supercell is added in each. Unless it's noted otherwise, the r²SCAN and rev-vdW-DF2 values are VASP's, shifted by our DFT code's difference from it on single points in r²SCAN. The HSE06 value comes from the same code and supercells as its levels, with no dispersion forces. The rev-vdW-DF2 value comes from single points in VASP on r²SCAN's structures and spins, at each charge within 0.5 eV of the lowest in r²SCAN. HSE06's and rev-vdW-DF2's formation energies haven't been checked against measurements."], "members": [{"member": "As2Te3 (C2/m)", "note": "The charge in mid-gap is 0 in r²SCAN+rVV10, −1 in HSE06, +1 in rev-vdW-DF2. HSE06's value rests on elemental Ni, and a hybrid is poorly suited to a magnetic metal.", "r²SCAN+rVV10": -0.04, "HSE06": -0.71, "rev-vdW-DF2": 0.07}, {"member": "As2Se3 (C2/m)", "note": "The charge in mid-gap is −1 in r²SCAN+rVV10, 0 in rev-vdW-DF2.", "r²SCAN+rVV10": -0.46, "rev-vdW-DF2": 0.18}, {"member": "As2Se3 (P2_1/c)", "note": "The charge in mid-gap is −1 in r²SCAN+rVV10, −1 in HSE06, 0 in rev-vdW-DF2. HSE06's value rests on elemental Ni, and a hybrid is poorly suited to a magnetic metal.", "r²SCAN+rVV10": 0.62, "HSE06": -0.07, "rev-vdW-DF2": 0.98}], "agreement": {"margin": 0.1, "all methods": {"on_each_member's_sign": {"agree": 0, "disagree": 1, "too_close_to_tell": 2}, "on_each_pair's_order": {"agree": 2, "disagree": 1}}, "rev-vdW-DF2 against r²SCAN+rVV10": {"on_each_member's_sign": {"agree": 1, "disagree": 1, "too_close_to_tell": 1}, "on_each_pair's_order": {"agree": 2, "disagree": 1}, "mean_difference": 0.37, "mean_absolute_difference_as_percent_of_the_mean_size": 99.1, "mean_absolute_difference_in_changes_between_members_as_percent_of_their_mean_size": 49.1}, "HSE06 against r²SCAN+rVV10": {"on_each_member's_sign": {"agree": 0, "disagree": 0, "too_close_to_tell": 2}, "on_each_pair's_order": {"agree": 1, "disagree": 0}, "mean_difference": -0.68, "mean_absolute_difference_as_percent_of_the_mean_size": 206.1, "mean_absolute_difference_in_changes_between_members_as_percent_of_their_mean_size": 3.0}}}]}